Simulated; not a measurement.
{"formula": "MgCr2O4", "space_group": "Cmcm", "property": "the elastic constants, and the bulk, shear and Young's moduli", "method": {"name": "small strains, starting from the crystal as relaxed in revTPSS", "program": "VASP 6.6.1", "run_in": "revTPSS", "as_run": ["VASP strained the relaxed crystal, in revTPSS."], "in_general": "The cell is strained slightly along each independent direction, its atoms are relaxed, and the elastic constants are read from the stresses, in the ground state's own method and magnetic order. The moduli are Hill's means for a dense polycrystal at 0 K. They say how a perfect crystal gives at first, and nothing of when it yields or breaks. Our DFT code, VASP or ABINIT gives the forces and stresses, and our own scripts fit the constants to them. Outside our DFT code they also relax the atoms, and they correct VASP's stress for its cutoff."}, "notes": ["VASP strained the relaxed crystal, in revTPSS."], "structure": {"cell": {"a": 2.84, "b": 9.497, "c": 9.693}, "sites": [["Mg", "4c", 0, 0.1132, 0.25], ["Cr", "8f", 0, 0.3677, 0.0711], ["O", "4a", 0, 0, 0], ["O", "4c", 0, 0.461, 0.25], ["O", "8f", 0, 0.2725, 0.6147]], "relaxed_in": "revTPSS", "starting_structure": "a calculated one from the Materials Project"}, "values": {"bulk_modulus_in_GPa": 197, "shear_modulus_in_GPa": 100, "Young's_modulus_in_GPa": 256}, "notes_on_the_results": {"notes": ["Elastic constants in GPa (atoms relaxed under strains of about 1%, x along a and y in the plane of a and b, averaged over magnetic domains): C₁₁ = 352, C₁₂ = 133, C₁₃ = 82.8, C₂₂ = 345, C₂₃ = 141, C₃₃ = 369, C₄₄ = 121, C₅₅ = 47.2, C₆₆ = 134.", "A polycrystal, by Hill's mean: bulk modulus 197 GPa, shear modulus 99.8 GPa, Young's modulus 256 GPa, Poisson's ratio 0.28."]}, "run_times": {"this_calculation": ["The learned potential PET-OMat, finite-difference Hessian to precondition DFT's relaxation, 9 runs (28 atoms): 9 to 14 s each on 4 vCPUs (AMD EPYC), summing to 1.9 min.", "VASP, revTPSS relaxation in a fixed cell for the elastic constants, 9 runs (28 atoms, 90 k-points, spin-polarised): from 14 min (2 steps) to 77 min (10 steps) on 32 vCPUs (AMD EPYC), summing to 4.8 h.", "Together these used 152 vCPU-hours."]}}